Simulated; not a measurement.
{"molecule": "Pt(CO)2(PMe3)", "what": "The cross section and rate for the ionisation of dicarbonyl(trimethylphosphine)platinum by electrons, with its polarisability, in the gas", "formula": "C5H9O2PPt", "ligands": {"CO": "carbonyl", "PMe3": "trimethylphosphine"}, "about": "Each species is calculated as one molecule in vacuum, in its lowest form found. Molecules are chosen to fill series, and some have never been made.", "series": ["The ions of M(CO)2(PMe3), in the gas", "The ions of Pt(CO)2L (L neutral), in the gas", "The ions of Pt(CO)ₙ(PMe3), in the gas"], "method": {"structure": "The lowest form found of the neutral, a singlet, from starts that the learned potential OrbMol-v2 proposed. It was relaxed in ωB97X-D3(BJ), in PySCF.", "cross_section": "The binary-encounter-Bethe (BEB) model of Kim and Rudd (Phys. Rev. A 50, 3954), a formula with no fitted constant, on the binding and kinetic energies of Hartree–Fock orbitals from PySCF 2.15.1. Those are in def2-TZVP. The level with the largest share (98%) of the orbital that ωB97X-D3(BJ)'s ion lacks is moved to ωB97M-V's vertical ionisation energy, as is any that lies above that, and the others keep Hartree–Fock's energies, which are often too deep. The rates depend strongly on those levels, so they're rougher than the peak. It's the total over all the ions that a collision gives, but leaves out excitation followed by autoionisation. Orbitals of like energies are listed together. Atoms beyond Ne have that basis uncontracted, and SBKJC core potentials, after Huo and Kim (Chem. Phys. Lett. 319, 576). Ionisation from those cores is left out.", "on_G₀W₀'s_levels": "The same sum, on ωB97X-D3(BJ)'s orbitals in that basis, with their binding energies from PySCF's G₀W₀ (density-fitted, by analytic continuation), and with no level moved. Each estimates a band of the photoelectron spectrum, without spin–orbit coupling, though beyond about 20 eV a real band often breaks up into satellites. Levels that DFT puts deeper than 40 eV only keep DFT's energies, and are marked so. A level's make-up is Löwdin's, in the free atoms' orbitals.", "dipole_and_polarisability": "ωB97M-V without its VV10 term, in PySCF, with all electrons in x2c-TZVPPall and diffuse functions. The polarisability is the electronic part alone, from the dipole in small static fields."}, "checks_against_measurements": ["On 1 measured peak cross section of a transition metal's compound, BEB on Hartree–Fock's levels is off by 0.30 Å² (2.0%), but that is too few to judge. BEB on G₀W₀'s levels is off by 9.7%.", "The rates, and the cross sections away from the peak, aren't checked.", "On 23 measured first photoelectron bands of transition metals' compounds (mostly closed shells), G₀W₀ is off by a mean of 0.25 eV (2.6%) and at most 0.7 eV, which passes the limit of 5% that was set beforehand. Their deeper levels aren't checked.", "On 16 measured polarisabilities (of hydrides, halides, three metallocenes and OsO4), ωB97M-V is off by a mean of 0.31 Å³ (3.6%), which passes the limit of 6% that was set beforehand, as do its trends. It had no case like this one, so this counts as unchecked."], "vertical_ionisation_energy_eV": {"ωB97M-V": 7.74, "PBE0-D3(BJ)": 7.71, "r²SCAN-D4": 7.69, "B2GP-PLYP-D3(BJ)": 7.85}, "Hartree–Fock_orbitals_[binding_eV,kinetic_eV,electrons]": [[8.1, 41.0, 2, "moved to the ionisation energy"], [9.4, 51.9, 2], [10.1, 52.5, 2], [11.1, 60.2, 4], [13.1, 39.1, 2], [13.3, 29.7, 4], [15.1, 27.6, 2], [15.6, 26.4, 4], [16.4, 24.6, 4], [16.7, 52.1, 6], [17.0, 37.7, 4], [17.5, 52.0, 2], [18.6, 52.0, 2], [20.4, 24.3, 2], [21.3, 68.7, 2], [21.8, 60.8, 2], [26.0, 33.6, 4], [28.6, 24.6, 2], [40.3, 77.4, 4], [70.2, 63.7, 6], [120.1, 48.9, 2], [307.3, 436.0, 10], [561.4, 794.4, 4]], "BEB_cross_section_Å²": {"8 eV": 0.0516, "10 eV": 0.541, "12 eV": 1.47, "15 eV": 3.3, "20 eV": 7.67, "30 eV": 15.0, "50 eV": 21.3, "70 eV": 22.9, "100 eV": 22.6, "200 eV": 18.4, "500 eV": 11.0, "1000 eV": 6.72}, "its_peak": {"eV": 79, "Å²": 23.0}, "BEB_rate_coefficient_for_Maxwellian_electrons_m³_per_s": {"kT = 2 eV": {"value": 8e-16, "with_the_methods'_highest_and_lowest_ionisation_energies": [7.7e-16, 8.2e-16]}, "kT = 3 eV": {"value": 5.2e-15, "with_the_methods'_highest_and_lowest_ionisation_energies": [5.1e-15, 5.3e-15]}, "kT = 5 eV": {"value": 3e-14, "with_the_methods'_highest_and_lowest_ionisation_energies": [3e-14, 3e-14]}, "kT = 10 eV": {"value": 1.5e-13, "with_the_methods'_highest_and_lowest_ionisation_energies": [1.5e-13, 1.5e-13]}}, "on_G₀W₀'s_levels": {"G₀W₀_levels_[binding_eV,kinetic_eV,electrons,make-up]": [[7.7, 43.0, 2, "28% Pt 5d, 24% P 3p"], [8.4, 52.4, 2, "52% Pt 5d"], [8.7, 52.7, 2, "78% Pt 5d"], [9.2, 59.4, 2, "89% Pt 5d"], [9.6, 60.8, 2, "85% Pt 5d"], [11.8, 38.6, 2, "36% Pt 5d, 25% P 3p"], [12.4, 30.5, 4, "56% C 2p"], [14.2, 28.2, 2, "59% C 2p, 39% H 1s"], [14.6, 27.0, 4, "59% C 2p, 35% H 1s"], [15.1, 51.9, 6, "58% O 2p, 31% C 2p"], [15.2, 51.5, 4, "47% O 2p, 29% C 2p"], [15.3, 27.5, 4, "55% C 2p, 26% H 1s"], [15.7, 26.2, 2, "51% C 2p, 26% H 1s"], [16.1, 56.2, 2, "43% O 2p"], [18.3, 31.4, 2, "31% C 2p, 23% P 3s"], [18.3, 68.0, 2, "47% O 2p, 24% C 2s"], [18.6, 50.4, 2, "27% C 2s, 21% O 2p"], [22.9, 34.4, 4, "52% C 2s, 36% H 1s"], [24.8, 24.2, 2, "41% C 2s, 24% P 3s"], [34.0, 78.5, 4, "58% O 2s"], [62.8, 64.3, 6, "99% Pt 5p", "DFT's"], [108.7, 50.2, 2, "96% Pt 5s", "DFT's"], [281.0, 435.5, 10, "99% C 1s", "DFT's"], [524.7, 793.7, 4, "100% O 1s", "DFT's"]], "BEB_cross_section_Å²": {"8 eV": 0.068, "10 eV": 1.02, "12 eV": 2.39, "15 eV": 4.89, "20 eV": 10.7, "30 eV": 19.0, "50 eV": 25.6, "70 eV": 27.1, "100 eV": 26.4, "200 eV": 21.1, "500 eV": 12.5, "1000 eV": 7.62}, "its_peak": {"eV": 74, "Å²": 27.1}, "BEB_rate_coefficient_for_Maxwellian_electrons_m³_per_s": {"kT = 2 eV": 1.3e-15, "kT = 3 eV": 7.8e-15, "kT = 5 eV": 4.2e-14, "kT = 10 eV": 2e-13}, "agreement": "Its first level, at 7.66 eV, is 1% below ωB97M-V's vertical ionisation energy without its spin–orbit shift. Its peak is 18% above that on Hartree–Fock's levels, and its rate at kT = 3 eV is 51% above theirs."}, "in_ωB97M-V": {"dipole_moment_D": 4.89, "mean_polarisability_Å³": 19.9}, "atoms_in_ωB97X-D3(BJ)_Å": "Pt 0.000 0.000 0.000; C -1.170 0.138 -1.517; O -1.863 0.208 -2.427; C 0.295 1.290 1.393; O 0.477 2.055 2.226; C 2.074 -2.346 1.674; P 1.187 -1.975 0.127; C 0.218 -3.495 -0.130; C 2.505 -2.123 -1.121; H 2.791 -1.538 1.879; H 1.351 -2.375 2.503; H 2.608 -3.308 1.620; H -0.259 -3.453 -1.119; H 0.850 -4.394 -0.062; H -0.576 -3.550 0.629; H 3.042 -3.079 -1.025; H 2.062 -2.049 -2.125; H 3.216 -1.293 -0.999", "run_times": ["ωB97X-D3(BJ) relaxations of a neutral species, with its vibrations, and its single points in four functionals and with spin–orbit coupling, and its ions at that structure, its Hartree–Fock orbitals and its dipole in small fields, in PySCF (18 atoms): 1,104 s on 16 vCPUs (AMD EPYC).", "ωB97X-D3(BJ) single points of a neutral and its cation, with the neutral's Hartree–Fock orbitals and G0W0 levels, in PySCF (18 atoms): 115 s on 16 vCPUs (AMD EPYC)."]}